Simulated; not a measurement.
{"formula": "C4H9FeN2O2S", "space_group": "C2/m", "property": "Bader charges", "method": {"name": "r²SCAN+rVV10, with Bader's analysis of the density", "program": "our DFT code", "known_error": "In our tests on over 100 crystals, our DFT code's and VASP's mean charges of an element differed by 0.01 e in the median, and by about 0.3 e at most, in perchlorates, where our DFT code's match a calculation with all the electrons."}, "notes": ["A Bader charge is not an oxidation state: in a salt it's usually smaller, and in an alloy it also counts how the atoms share the space.", "Our own script averages the atoms' charges, and gives any maximum of the density on a bond between two like atoms of a non-metal or metalloid to those atoms.", "The remaining notes are on the crystal's structure and ground state.", "Without a U, the gap in r²SCAN+rVV10 of a compound with moments on an open d shell can be several times too narrow.", "r²SCAN+rVV10 can choose the wrong magnetic order, or give one to a crystal that really has none."], "values": {"mean_charges_e": {"N": 0.04, "H": 0.02, "Fe": 1.01, "C": -0.01, "O": -0.44, "S": -0.36}, "mean_basin_volumes_Å3": {"N": 13.1, "H": 6.4, "Fe": 11.3, "C": 8.7, "O": 16.4, "S": 25.2}}, "structure": {"cell": {"a": 11.599, "b": 12.212, "c": 5.632, "beta": 109.18}, "sites": [["N", "8j", 0.069, 0.1779, 0.2556], ["H", "4i", 0.3888, 0, 0.5214], ["H", "8j", 0.0569, 0.3955, 0.8102], ["H", "8j", 0.1575, 0.3947, 0.1247], ["H", "8j", 0.196, 0.3232, 0.8869], ["H", "8j", 0.2499, 0.4276, 0.5498], ["Fe", "4g", 0, 0.1084, 0], ["C", "4i", 0.2874, 0, 0.131], ["C", "4i", 0.2926, 0, 0.4031], ["C", "8j", 0.1529, 0.3969, 0.9284], ["O", "8j", 0.1111, 0.2417, 0.4148], ["S", "4i", 0.1288, 0, 0.8984]], "relaxed_in": "r²SCAN+rVV10", "starting_structure": "a measured one from the Crystallography Open Database"}, "ground_state": {"method": "r²SCAN+rVV10", "program": "our DFT code", "energy_above_hull_meV_per_atom": 332, "magnetic_order": "antiferromagnetic"}, "notes_on_the_results": {"notes": ["The remaining notes are on the crystal's structure and ground state.", "Its volume ends 6% smaller than in the measured structure from which it began. The calculation leaves out thermal and zero-point expansion."]}, "run_times": {"this_property": ["Our DFT code, r²SCAN+rVV10 single point with Bader charges, 2 runs (38 atoms, 105 k-points, spin-polarised): 1.8 to 2.5 min each on 16 vCPUs (AMD EPYC)."]}}